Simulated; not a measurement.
{"formula": "AgNbSe2", "space_group": "P6_3/mmc", "property": "relaxed structure and formation energy", "method": {"name": "r²SCAN", "program": "dft", "known_error": "On compounds other than oxides and halides in our tests, it missed measured formation enthalpies by 0.06 eV per atom and volumes by 1.6% on average. Its competing phases and elements may have used any of our builds. Put on one zero, their energies agreed within 0.13 meV per atom in nine of ten, but about one magnetic run in fifty ended in another state."}, "notes": ["A learned potential took the relaxation's first steps, and DFT finished it. No distortion of lower symmetry was looked for, except any that an order of spins or orbitals brings, so the crystal may be unstable against one.", "The hull is built from a list of measured and predicted phases of these elements, in the same method. Most of those were relaxed by a learned potential and then loosely by DFT, which in a few left the potential's cell as it was.", "In our tests the cohesive energies of 22 transition metals missed by 0.4 eV per atom on average, and a compound carries its elements' errors in proportion.", "The states at the Fermi level are averaged over about 0.1 eV.", "The formation energy is relative to fcc Ag, bcc Nb and trigonal Se.", "Our list of phases has no other structure of this formula, so none was compared.", "r²SCAN puts Cu's and Ag's filled d levels too high, so such a compound's gap is typically 0.6 to 1.1 eV too narrow, and can close."], "structure": {"cell": {"a": 3.484, "c": 16.585}, "sites": [["Ag", "2a", 0, 0, 0], ["Nb", "2c", "1/3", "2/3", 0.25], ["Se", "4e", 0, 0, 0.1512]], "relaxed_in": "r²SCAN", "before_relaxation": {"source": "a calculated one from the Alexandria database", "space_group": "P6_3/mmc", "cell": {"a": 3.494, "c": 16.787}, "sites": [["Ag", "2a", 0, 0, 0], ["Nb", "2c", "1/3", "2/3", 0.25], ["Se", "4e", 0, 0, 0.1515]]}}, "values": {"formation_energy_eV_per_atom": -0.697, "energy_above_hull_meV_per_atom": 57, "cohesive_energy_eV_per_atom": 4.29, "band_gap_eV": 0.0, "states_at_fermi_level_per_eV_per_atom": 0.15, "unenhanced_sommerfeld_coefficient_mJ_per_K2_per_mol_of_atoms": 0.37, "density_g_per_cm3": 6.83, "volume_Å3_per_atom": 21.79, "magnetic_order": "none", "dimensions_of_bonding": 3, "is_polar": false, "nearest_neighbours_Å": {"Ag–Se": 2.51, "Nb–Se": 2.59}, "neighbours": {"Ag": "2 Se at 2.51 Å (180° apart)", "Nb": "6 Se at 2.59 Å and 6 Nb at 3.48 Å [NbSe₆ trigonal prism]", "Se": "1 Ag at 2.51 Å and 3 Nb at 2.59 Å"}, "shortest_distances_of_other_pairs_Å": {"Ag–Ag": 3.48}, "lowest_mixture_of_other_formulas": [{"formula": "NbSe2", "space_group": "P6_3/mmc", "share_of_atoms": 0.75, "formation_energy_eV_per_atom": -1.006, "structure_is_from": "the Materials Project"}, {"formula": "Ag", "share_of_atoms": 0.25}], "energy_above_that_mixture_meV_per_atom": 57}, "notes_on_the_results": {"notes": ["Through its 6 Se, Nb shares edges with 6 Nb. That count leaves out Ag.", "No lower state came from starting with parallel spins.", "It has no gap, as the valence and conduction bands overlap, by at least 0.21 eV."]}, "run_times": {"relaxation_and_ground_state": ["The learned potential PET-MAD, first guess at the structure, which DFT may not use (8 atoms): 20 s on 4 vCPUs (AMD EPYC).", "r²SCAN single point, 5 runs (8 atoms): from 6 s (300 k-points, light settings) to 11 s (300 k-points, spin-polarised, light settings) on 4 vCPUs (AMD EPYC), summing to 46 s.", "r²SCAN relaxation, 2 runs (8 atoms, 4 steps): 11 s (162 k-points) and 13 s (363 k-points) on 4 vCPUs (AMD EPYC).", "r²SCAN single point with band energies, 3 runs (8 atoms, 363 k-points): from 11 s (bands at 29 k-points) to 18 s (bands at 135 k-points) on 4 vCPUs (AMD EPYC), summing to 41 s.", "r²SCAN single point with band energies (8 atoms, 363 k-points, bands at 366 k-points): 11 s on 16 vCPUs (AMD EPYC).", "Together these used 12 vCPU-minutes."]}}